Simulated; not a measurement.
{"reaction": "Te(vinyl)2 → TeH(vinyl) + C2H2", "what": "β-Hydride elimination from vinyl in divinyltellurium, in the gas", "ligands": {"vinyl": "vinyl"}, "about": "Each species is calculated as one uncharged molecule in vacuum, in its lowest form found, whatever its form in a real solid, liquid or vapour. Molecules are chosen to fill series, and some have never been made.", "series": ["β-Hydride elimination from vinyl in M(vinyl)2, in the gas", "β-Hydride elimination from X in TeX2, in the gas"], "method": {"program": "The DFT code, in Gaussian basis sets, with all electrons and scalar relativity (X2C).", "structures": "Shapes, conformers and spins were searched with the learned potential OrbMol-v2. The lowest few of each spin were then relaxed in PBE0-D3(BJ), which also gave the harmonic vibrations. That used x2c-TZVPPall on C and H, and the energies' basis on other atoms.", "energies": "Single points on those structures, each with a search for lower electronic states, in x2c-TZVPPall (quadruple zeta from K on) with added diffuse functions, and with no counterpoise correction. Open shells are unrestricted, and so is a singlet where that lowers it. Each species has the spin that is lowest in ωB97M-V, which is the main method. ωB97M(2) is a double hybrid.", "CCSD(T)": "On restricted Hartree–Fock orbitals, in x2c-TZVPPall, plus MP2's change on going to x2c-QZVPPall with added diffuse functions. Hf to Hg instead have cc-pwCVTZ-PP and cc-pwCVQZ-PP, with core potentials. The valence is correlated, with any shells just under it, and the rest is frozen. It isn't extrapolated to a complete basis.", "thermal_terms": "An ideal gas at 1 bar, of rigid rotors with PBE0-D3(BJ)'s unscaled harmonic vibrations. The entropy of modes under about 100 cm⁻¹ is damped by Grimme's formula. Only one conformer counts, so entropies and free energies of floppy molecules are rough. All the methods share these terms, and the spin–orbit shift.", "charges_and_bond_orders": "Intrinsic charges and spin populations come from the DFT code's own form of intrinsic atomic orbitals, and bond orders are Wiberg–Mayer indices in similar orbitals.", "spin_orbit_coupling": "Its shift is that of self-consistent two-component PBE0, in a triple-zeta basis with spin–orbit core potentials on heavy atoms. A light degenerate radical has its first-order lowering instead, and a free F, Cl or Br atom has its hydride's shift plus that lowering (an atom's from the DFT code's built-in PBE atom)."}, "check_against_measurements": "This kind of step is unchecked, as the check had no such case. On 16 measured enthalpies of reductive elimination (of H2, CH4, SiH4 or a halogen, mostly from groups 13 and 14), ωB97M-V is off by a mean of 11 kJ/mol (3.7%), and passes the marks that were set beforehand.", "check_of_the_search": "Of 139 random reactions that were searched again, with 2.5 times the effort and other random starts, 0 of 263 species and 2 of 32 saddles came out over 4 kJ/mol lower. The largest fall in a barrier was 41 kJ/mol (13%). The reaction enthalpies moved by a mean of 0.1 kJ/mol (0.04%). That leaves out 1 whose repeat hadn't ended.", "products_less_reactants": {"enthalpy_at_298_K_kJ_per_mol": {"ωB97M-V": 146.6, "PBE0-D3(BJ)": 169.5, "r²SCAN-D4": 161.7, "ωB97M(2)": 145.1, "CCSD(T)": 143.8}, "agreement": "The 5 values agree on its sign. They span 26 kJ/mol, or 18% of ωB97M-V's.", "its_parts_kJ_per_mol": {"ωB97M-V electronic energy": 164.9, "spin–orbit shift": -0.1, "PBE0-D3(BJ) zero-point energy": -22.4, "heating to 298 K": 4.1}, "PBE0-D3(BJ)_entropy_at_298_K_J_per_mol_K": 150, "ωB97M-V_Gibbs_energy_at_1_bar_kJ_per_mol": {"298 K": 102, "500 K": 71, "700 K": 39}, "D3(BJ)_dispersion's_part_of_PBE0's_value_kJ_per_mol": 9.5}, "barrier": {"path": "One step, in the reactant's spin, in which a hydrogen moves from the ligand's β carbon to the centre, through a four-membered ring. No other mechanism was searched, and one may be faster.", "no_result": "The learned potential OrbMol-v2 found a saddle point, but neither PBE0-D3(BJ) nor ωB97M-V gave one from it that joins these reactants and products. That doesn't show that there is none."}, "species": [{"species": "Te(vinyl)2", "name": "divinyltellurium", "formula": "C4H6Te", "spin": "singlet", "starts_relaxed": {"by the learned potential": 32, "by DFT, until clearly higher": 3}, "in_PBE0-D3(BJ)": {"bonds_to_the_centre": [{"ligand": "vinyl", "count": 2, "distances_Å": {"Te–C": 2.088}, "bond_order": 1.01, "relaxed_force_constant_N_per_m": 246, "ligand's_intrinsic_charge_e": -0.19}], "angles_degrees": {"C–Te–C": [95]}, "centre's_charge_e": {"intrinsic": 0.4, "Bader": 0.57}, "dipole_moment_D": 0.78, "highest_filled_level_eV": -5.84, "orbital_gap_eV": 5.03, "zero_point_energy_kJ_per_mol": 220.3, "entropy_at_298_K_J_per_mol_K": 357, "strongest_harmonic_infrared_bands_[cm⁻¹,km/mol]": [[936, 31], [963, 29], [1004, 43], [1259, 28], [1650, 28]], "atoms_Å": "Te 0.000 0.000 0.000; C 2.922 -0.287 0.758; C 1.672 -0.418 1.179; H 3.167 0.131 -0.211; H 3.753 -0.603 1.382; H 1.444 -0.827 2.158; C -0.547 1.464 2.632; C -1.060 0.986 1.507; H -1.186 1.933 3.372; H 0.512 1.412 2.858; H -2.122 1.065 1.300"}}, {"species": "TeH(vinyl)", "name": "hydrido(vinyl)tellurium", "formula": "C2H4Te", "spin": "singlet", "starts_relaxed": {"by the learned potential": 32, "by DFT, until clearly higher": 4}, "in_PBE0-D3(BJ)": {"bonds_to_the_centre": [{"ligand": "H", "count": 1, "distances_Å": {"Te–H": 1.658}, "bond_order": 0.98, "relaxed_force_constant_N_per_m": 271, "ligand's_intrinsic_charge_e": -0.02}, {"ligand": "vinyl", "count": 1, "distances_Å": {"Te–C": 2.094}, "bond_order": 1.02, "relaxed_force_constant_N_per_m": 242, "ligand's_intrinsic_charge_e": -0.18}], "angles_degrees": {"C–Te–H": [93]}, "centre's_charge_e": {"intrinsic": 0.2, "Bader": 0.49}, "dipole_moment_D": 0.71, "highest_filled_level_eV": -6.15, "orbital_gap_eV": 5.3, "zero_point_energy_kJ_per_mol": 126.5, "entropy_at_298_K_J_per_mol_K": 306, "strongest_harmonic_infrared_bands_[cm⁻¹,km/mol]": [[946, 33], [996, 20], [1263, 29], [1658, 35], [2152, 42]], "atoms_Å": "Te 0.000 0.000 0.000; H -1.638 -0.185 0.180; C 0.722 1.402 -2.590; C -0.161 0.613 -1.996; H 0.633 1.632 -3.646; H 1.558 1.845 -2.062; H -0.993 0.185 -2.542"}}, {"species": "C2H2", "name": "acetylene", "formula": "C2H2", "smiles": "C#C", "spin": "singlet"}], "run_times": ["search over shapes, conformers and spins, with the learned potential OrbMol-v2, 3 runs (4 to 11 atoms): 14 to 178 s each on 4 vCPUs (AMD EPYC).", "PBE0-D3(BJ) relaxations and vibrations, in the DFT code, 3 runs (4 to 11 atoms): 8 to 181 s each on 4 vCPUs (AMD EPYC).", "single points in four functionals, with PBE0's charges and bond orders, in the DFT code, 3 runs (4 to 11 atoms): 18 to 69 s each on 4 vCPUs (AMD EPYC).", "PBE0 single points without and with spin–orbit coupling, in the DFT code, 3 runs (4 to 11 atoms): 5 to 6 s each on 4 vCPUs (AMD EPYC).", "CCSD(T) in a triple-zeta basis, and MP2 in a quadruple-zeta one, in the DFT code (11 atoms): 44 s on 16 vCPUs (AMD EPYC).", "CCSD(T) in a triple-zeta basis, and MP2 in a quadruple-zeta one, in the DFT code (7 atoms): 19 s on 8 vCPUs (AMD EPYC).", "CCSD(T) in a triple-zeta basis, and MP2 in a quadruple-zeta one, in the DFT code (4 atoms): 8 s on 4 vCPUs (AMD EPYC).", "search for the saddle point, with the learned potential OrbMol-v2 (11 atoms): 194 s on 4 vCPUs (AMD EPYC).", "PBE0-D3(BJ) saddle search and vibrations, in the DFT code (11 atoms): 745 s on 4 vCPUs (AMD EPYC).", "ωB97M-V saddle search, relaxations and vibrations, in the DFT code (11 atoms): 2,223 s on 8 vCPUs (AMD EPYC)."]}